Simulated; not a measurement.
{"formula": "Cu2ZnSiS4", "space_group": "Pc", "property": "point defect", "of": {"defect": "Zn on Cu's site", "site": ["Cu", "2a", 0.2458, 0.329, 0.7508]}, "method": {"name": "r²SCAN supercell at one k-point, searched from several starting structures in PBEsol, corrected for its size, and set against HSE06's band edges", "program": "VASP 6.6.1, with our DFT code for the band edges and the permittivity, and pydefect 0.10.1 for the correction", "known_error": "This sort of defect wasn't checked systematically, but donors' levels deeper than 0.1 eV were 0.4 eV from measured ones on average, and anion vacancies' 0.6 eV; formation energies were 0.5 eV off for Schottky and Frenkel pairs, nearly all in halides, and a like calculation of neutral oxygen vacancies was 0.8 eV off."}, "notes": ["The remaining notes are on the crystal's structure and ground state.", "r²SCAN puts Cu's and Ag's filled d levels too high, so such a compound's gap is typically 0.6 to 1.1 eV too narrow, and can close."], "caution": "Some of these results are doubtful; see the notes after them.", "structure": {"cell": {"a": 6.112, "b": 6.368, "c": 9.575, "beta": 129.64}, "sites": [["Cu", "2a", 0, 0.1542, 0], ["Cu", "2a", 0.2458, 0.329, 0.7508], ["Zn", "2a", 0.747, 0.3254, 0.2467], ["Si", "2a", 0.5033, 0.1732, 0.499], ["S", "2a", 0.1566, 0.175, 0.5034], ["S", "2a", 0.3762, 0.3297, 0.2586], ["S", "2a", 0.6209, 0.1424, 0.9947], ["S", "2a", 0.8625, 0.3263, 0.7397]], "relaxed_in": "r²SCAN", "starting_structure": "a calculated one from the Materials Project"}, "values": {"host_band_gap_eV": 3.05, "stable_charges": [1, -1], "further_charges_may_be_stable": true, "transition_levels": [{"charges": "+1/-1", "above_valence_band_eV": 2.55, "below_conduction_band_eV": 0.51}], "formation_energy_with_fermi_level_at_valence_band_top_eV": {"+1": -0.63, "-1": 4.46, "-3": 11.24}, "formation_energy_with_fermi_level_in_mid_gap_eV": 0.9, "growth_for_these_energies": {"favours_the_defect": "most", "chemical_potentials_from_elements_at_0_K_eV": {"Zn": -0.9, "Cu": -0.07}, "in_equilibrium_with": ["solid Cu₄Si from our own calculations", "solid SiS₂ from the Materials Project", "solid ZnS from the Materials Project"]}, "opposite_growth": {"chemical_potentials_from_elements_at_0_K_eV": {"Zn": -1.15, "Cu": 0.0}, "in_equilibrium_with": ["solid Cu₃SiS₄ from Alexandria"], "adds_to_formation_energy_eV": 0.31}}, "ground_state": {"method": "r²SCAN", "program": "our DFT code", "energy_above_hull_meV_per_atom": 0, "magnetic_order": "none"}, "notes_on_the_results": {"notes": ["Charges from +1 to −3 were calculated, in a supercell of 64 atoms whose images lie 11.5 Å apart. There, at one mean-value k-point, away from Γ, VASP relaxed 19 defect structures with PBEsol, and then, with r²SCAN, the best at each charge that the defect held. A relaxation stops, often at its first step in the second functional, once it is predicted to gain under 4 meV more in the first or 8 meV in the second, and that gain is counted. One that runs out of steps may have up to 50 meV left. The size correction (after Kumagai and Oba) uses a static permittivity of 8.5 to 9.0 by axis. Of two sites it is on the one that is lowest at a charge of +1, by 0.01 eV in PBEsol. Its other charges were started only there, and on another site its levels may differ.", "Aligned by the mean electrostatic potential, HSE06's valence-band top lies 0.75 eV below r²SCAN's, and its conduction-band bottom 0.15 eV above r²SCAN's, whose gap is 2.15 eV with the supercell's settings. Unless it is said below, a deep level stays put while those edges move, so its depth changes by that edge's shift.", "The level (+1/−1) takes more than one electron at once, but there the charge 0 lies 0.09 eV higher with its electron self-trapped (and its self-interaction taken out), so near that a negative U isn't shown.", "At a charge of +1, it has 4 S at 2.33 to 2.35 Å, where Cu had 4 S at 2.29 Å. At a charge of −1, it has 3 S at 2.34 to 2.48 Å, 1 Si at 2.40 Å and 1 Zn at 2.79 Å, where Cu had 4 S at 2.29 Å (of which 1 S is now 3.30 Å away), and lies 1.1 Å off the site.", "At a charge of −3 it or the atoms near it can rearrange, but the best such structure that was found misses being stable by 0.68 eV where it comes nearest: it has 3 S at 2.35 to 2.44 Å, 1 Zn at 2.47 Å and 1 Si at 2.50 Å, where Cu had 4 S at 2.29 Å (of which 1 S is now 3.36 Å away), and lies 1.1 Å off the site.", "The following capture's numbers are only for information, and aren't settled, since one of its two states is never stable. At a charge of 0 the defect can capture a hole from the valence-band top, which frees 2.64 eV. The atoms then move, by 3.5 amu^½ Å in mass-weighted distance, and give 0.76 eV to phonons, so the emission peaks at 1.87 eV. Of that relaxation, 0.05 eV is the correction for the cell's size, mostly for the ions' polarisation beyond it. The motion and its forces are only those within the cell. By the forces that set off that motion, the phonons' mean energy is 31 meV, and so the Huang–Rhys factor is 24. That makes the band 0.36 eV wide at half its height in the cold, and 0.49 eV at 300 K. The two states' parabolas cross 1.2 eV up, which is the classical barrier to capture without light. Any error in HSE06's gap passes into these energies. This capture is at the level (+1/0), 2.64 eV above the valence-band top and 0.42 eV below the conduction-band bottom. That isn't among the levels above, since the state at a charge of 0 misses being stable by 0.09 eV where it comes nearest. In that state the electron traps itself. 26% of its orbital is on one Si, with 38% in all on three S and 6% on one Cu nearby. The Si's 4 bonds to S, of 2.13 to 2.17 Å, lengthen by between 0.07 and 0.21 Å. The Si moves 0.19 Å relative to those neighbours.", "With the Fermi level at the valence-band top, the formation energy is 2.00 eV at a charge of 0. By these runs that charge is never stable.", "With the Fermi level less than 0.63 eV above the valence-band top its energy is below zero, so it would form until it had pushed the Fermi level back.", "The size correction reaches 1.6 eV, so the energy at a charge of −3 is less sure. Only the nearest neighbours are listed, so longer bonds may be left out. HSE06 often makes so wide a gap too narrow, by a few tenths of an eV or, in the widest, by over 2 eV, so levels may lie further from one edge or both than is given, and one just inside the true gap may be missed. The edges' error also passes into the formation energies of charged states, and of those with a shallow or localised carrier."]}, "run_times": {"this_property": ["Our DFT code, r²SCAN single point (16 atoms, 36 k-points): 18 s on 4 vCPUs (Intel Xeon Platinum 8488C).", "Our DFT code, HSE06 single point with band energies (16 atoms, 36 k-points, bands at 3 k-points): 1.7 min on 16 vCPUs (AMD EPYC).", "Our DFT code, r²SCAN single point with band energies (16 atoms, 64 k-points, bands at 4 k-points): 24 s on 4 vCPUs (AMD EPYC).", "Our DFT code, r²SCAN DFPT Γ-point phonons, permittivity and Born charges with their ground state (16 atoms, 54 k-points, further k-points of its own for the field's response): 7.7 min on 4 vCPUs (Intel Xeon Platinum 8259CL).", "pydefect, finite-size charge corrections, 27 runs: 2 to 3 s each on 4 vCPUs (AMD EPYC), summing to 58 s.", "Its runs, timed or not, include those on the perfect crystal, and any on an element, but not those behind its hull of competing phases."]}}